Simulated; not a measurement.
{"material": "Im-3m Fe(110) on P6₃/mmc Sm(0001)", "family": "joints between two conductors", "design": {"substrate": "Sm", "film": "Fe", "fit": 1}, "method": "One abrupt interface between two stoichiometric slabs in vacuum, at 0 K, with the film strained to the substrate. Indices are on the axes of each space group's standard setting. Each crystal was relaxed beforehand in r²SCAN+rVV10 in VASP. The learned potential PET-MAD ranked its faces and endings, and with D3 chose the arrangement, and but for magnetic metals and some other magnets set the film's thinning and inner displacements and each slab's far face, which DFT holds as they are. r²SCAN+rVV10 in our DFT code (PAW, 480 eV, dipole correction) relaxed up to 6 Å on each side of the interface, and the same atoms of each slab alone, for up to three pairs of endings. The values are those of the pair with the highest work of separation less the cost of its two cuts, which is the potential's less what the bare slabs gain in DFT.", "check_against_measurements": {"summary": "The works were compared with published values for 30 pairs. The 6 pairs of solid elements, whose values rest on estimated surface energies, were 0.27 J/m² off (root mean square), but the 24 of a metal on a carbide, nitride or boride, mostly measured as liquid drops and then raised by 28% (the median by which the solid metals' calculated surface energies exceed their liquids' measured surface tensions), were 1.3 J/m² too high on average, and their differences hardly beat predicting none (1.15 against 1.26 J/m²). The work functions of 41 faces, nearly all of elements, were 0.31 eV off, and 0.11 eV too low on average. Works between other compounds, and the distance, are unchecked. About a fifth of the library was added after this comparison: most of its magnets, ordered alloys and semimetals, every crystal of over 24 atoms, and those with Pr, Nd or a noble gas.", "properties": {"work of separation": {"bar": "missed, with an error in a change of 1.18 J/m², against a bar of 0.45 and 1.44 for predicting no change", "least_change_taken_as_resolved": "1.45 J/m²"}, "contact potential": {"bar": "missed, with an error in a change of 0.41 eV, against a bar of 0.30 and 0.82 for predicting no change", "least_change_taken_as_resolved": "0.45 eV"}}}, "known_limit": "Where our DFT code holds a lanthanide's 4f shell in the core, it uses pslibrary's PAW files with an added f projector. That projector was set by agreement with VASP, so a repeat in VASP isn't wholly independent.", "warnings": ["The 4f electrons of Sm are held in the core, as for a trivalent atom, by pslibrary's PAW files with an added f projector that was set by agreement with VASP.", "Nothing tests how far the two crystals would react in time, or whether this interface could be grown. Other faces, endings or oxygen contents can give very different values."], "substrate": {"formula": "Sm", "space_group": "P6_3/mmc", "lattice_lengths_A": [3.631, 3.631, 11.685], "face": "(0001)", "cells_in_the_ending": 1, "outer_planes_before_relaxing": "Sm, Sm at 2.9 Å", "bare_work_function_eV": 3.36}, "film": {"formula": "Fe", "space_group": "Im-3m", "lattice_lengths_A": [2.855, 2.855, 2.855], "face": "(110)", "cells_in_the_ending": 1, "outer_planes_before_relaxing": "Fe, Fe at 2.0 Å", "note": "The lattice lengths are the unstrained crystal's, and the bare levels the strained film's.", "bare_work_function_eV": 5.04}, "fit": "8 cells of Fe(110) on 4 of Sm(0001), with [3-31] along [1-100], in 45.7 Å² and 64 atoms; the film is strained by +2.3% and −3.1% in the plane and +0.5% along its normal", "values": {"work_of_separation_J_per_m2": 3.41, "shortest_distance_across_A": 2.72, "contact_potential_eV": 1.68}, "standard_errors": {}, "definitions": {"work_of_separation_J_per_m2": "The energy to part the interface into two relaxed slabs, with the film still strained.", "shortest_distance_across_A": "The shortest distance between an atom of the substrate and one of the film.", "contact_potential_eV": "The film's work function less the substrate's, on the bare faces that join."}, "search": ["the learned potential PET-MAD, with D3's dispersion, relaxed 32 placings, and has a work of separation of 3.86 J/m² for this one", "Sm ends, before relaxing and in one cell of its face, in Sm, Sm at 2.9 Å", "the potential has no spin, and was given Y in place of Sm and Cr in place of Fe", "in the search, ferromagnetic Fe kept its bulk's structure throughout"], "other_endings": [], "bonding": "shortest distance across 2.72 Å (Fe–Sm, the film's atom first); contacts within 1.17 times their covalent radii and 0.7 Å of both atoms' shortest: Fe–Sm 26.3 per nm² at 2.72–3.43 Å", "structure": {"cell_A": [[0.0, 6.29, 0.0], [-7.263, 0.0, 0.0], [0.0, 0.0, 34.56]], "symbols": "Sm Sm Sm Sm Sm Sm Sm Sm Sm Sm Sm Sm Sm Sm Sm Sm Fe Fe Fe Fe Fe Fe Fe Fe Fe Fe Fe Fe Fe Fe Fe Fe Fe Fe Fe Fe Fe Fe Fe Fe Fe Fe Fe Fe Fe Fe Fe Fe Fe Fe Fe Fe Fe Fe Fe Fe Fe Fe Fe Fe Fe Fe Fe Fe", "substrate_atoms": 16, "positions_from_the_learned_potential_A": [[-3.63, 2.09, 6.62], [-3.63, 0.0, 9.4], [-1.8, 1.07, 12.32], [-3.6, 0.03, 15.26], [-5.45, 5.23, 6.62], [-5.44, 3.15, 9.4], [-3.62, 4.21, 12.33], [-5.44, 3.16, 15.2], [-7.26, 2.09, 6.62], [-7.26, 0.0, 9.4], [-5.44, 1.07, 12.31], [-7.22, 0.05, 15.22], [-1.81, 5.23, 6.62], [-1.81, 3.15, 9.4], [-7.26, 4.21, 12.3], [-1.8, 3.2, 15.21], [-1.86, 1.68, 27.94], [-0.5, 1.28, 25.91], [-1.86, 1.68, 23.88], [-0.5, 1.28, 21.86], [-1.86, 1.68, 19.83], [-0.5, 1.28, 17.8], [-2.77, 4.03, 27.94], [-1.4, 3.64, 25.91], [-2.77, 4.03, 23.88], [-1.4, 3.64, 21.86], [-2.77, 4.03, 19.83], [-1.4, 3.64, 17.8], [-3.67, 0.1, 27.94], [-2.31, 6.0, 25.91], [-3.67, 0.1, 23.88], [-2.31, 6.0, 21.86], [-3.67, 0.1, 19.83], [-2.31, 6.0, 17.8], [-4.58, 2.46, 27.94], [-3.22, 2.07, 25.91], [-4.58, 2.46, 23.88], [-3.22, 2.07, 21.86], [-4.58, 2.46, 19.83], [-3.22, 2.07, 17.8], [-5.49, 4.82, 27.94], [-4.13, 4.43, 25.91], [-5.49, 4.82, 23.88], [-4.13, 4.43, 21.86], [-5.49, 4.82, 19.83], [-4.13, 4.43, 17.8], [-6.4, 0.89, 27.94], [-5.04, 0.5, 25.91], [-6.4, 0.89, 23.88], [-5.04, 0.5, 21.86], [-6.4, 0.89, 19.83], [-5.04, 0.5, 17.8], [-0.04, 3.25, 27.94], [-5.94, 2.86, 25.91], [-0.04, 3.25, 23.88], [-5.94, 2.86, 21.86], [-0.04, 3.25, 19.83], [-5.94, 2.86, 17.8], [-0.95, 5.61, 27.94], [-6.85, 5.21, 25.91], [-0.95, 5.61, 23.88], [-6.85, 5.21, 21.86], [-0.95, 5.61, 19.83], [-6.85, 5.21, 17.8]], "relaxed_positions_A": [[-3.63, 2.09, 6.62], [-3.63, 0.0, 9.4], [-1.8, 1.0, 12.37], [-3.61, 0.04, 15.25], [-5.45, 5.23, 6.62], [-5.44, 3.15, 9.4], [-3.63, 4.14, 12.33], [-5.46, 3.18, 15.23], [-7.26, 2.09, 6.62], [-7.26, 0.0, 9.4], [-5.43, 1.0, 12.36], [-7.24, 0.05, 15.28], [-1.81, 5.23, 6.62], [-1.81, 3.15, 9.4], [-7.26, 4.14, 12.32], [-1.81, 3.19, 15.25], [-1.86, 1.68, 27.94], [-0.5, 1.29, 25.91], [-1.86, 1.68, 23.88], [-0.5, 1.28, 21.86], [-1.86, 1.68, 19.83], [-0.52, 1.31, 17.82], [-2.77, 4.04, 27.94], [-1.4, 3.64, 25.91], [-2.77, 4.04, 23.88], [-1.41, 3.65, 21.86], [-2.78, 4.04, 19.84], [-1.39, 3.68, 17.89], [-3.67, 0.11, 27.94], [-2.31, 6.0, 25.91], [-3.67, 0.11, 23.88], [-2.32, 6.01, 21.85], [-3.67, 0.11, 19.81], [-2.29, 6.0, 17.79], [-4.58, 2.47, 27.94], [-3.22, 2.07, 25.91], [-4.58, 2.47, 23.88], [-3.22, 2.07, 21.85], [-4.57, 2.46, 19.83], [-3.21, 2.07, 17.75], [-5.49, 4.82, 27.94], [-4.13, 4.43, 25.91], [-5.49, 4.82, 23.88], [-4.13, 4.43, 21.85], [-5.48, 4.82, 19.83], [-4.13, 4.43, 17.74], [-6.4, 0.89, 27.94], [-5.03, 0.5, 25.91], [-6.4, 0.89, 23.88], [-5.03, 0.49, 21.85], [-6.39, 0.89, 19.84], [-5.05, 0.5, 17.78], [-0.04, 3.25, 27.94], [-5.94, 2.86, 25.91], [-0.04, 3.25, 23.88], [-5.94, 2.86, 21.86], [-0.04, 3.25, 19.86], [-5.95, 2.82, 17.89], [-0.95, 5.61, 27.94], [-6.85, 5.22, 25.91], [-0.95, 5.61, 23.88], [-6.85, 5.22, 21.86], [-0.95, 5.61, 19.84], [-6.82, 5.18, 17.83]], "largest_force_eV_per_A": 0.062}, "run_times": ["structure search with the learned potential PET-MAD and D3 (64 atoms): 83 s on 16 vCPUs (AMD EPYC).", "r²SCAN+rVV10 relaxation of a slab in our DFT code, 2 runs (48 to 64 atoms): 77 to 1,556 s each on 16 vCPUs (AMD EPYC).", "r²SCAN+rVV10 single point of a slab in our DFT code (64 atoms): 1,321 s on 60 vCPUs (AMD EPYC).", "r²SCAN+rVV10 relaxation of a slab in our DFT code (16 atoms): 81 s on 16 vCPUs (AMD EPYC).", "r²SCAN+rVV10 single point of a slab in our DFT code (16 atoms): 45 s on 16 vCPUs (AMD EPYC).", "r²SCAN+rVV10 single point of a slab in our DFT code (48 atoms): 257 s on 16 vCPUs (Intel Xeon).", "a step, with no result as it passed its time limit: 24,004 s on 16 vCPUs (AMD EPYC)."]}